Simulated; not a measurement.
{"formula": "Tl4Ta2S11", "space_group": "P-1", "property": "an insulator's band gap by Slater's half-occupation idea, a semilocal stand-in for GW", "method": {"name": "the DFT-1/2 method, starting from the crystal as relaxed in r²SCAN+rVV10", "program": "VASP 6.6.1; Quantum ESPRESSO 7.5 for the free atoms' tabulated potentials", "run_in": "PBEsol-1/2", "in_general": "Ferreira, Marques and Teles's method (2008) adds to PBEsol the change in an atom's potential on losing half an electron, cut off to give the widest gap. It is self-consistent, without spin–orbit coupling. Against Tran and Blaha's measured gaps (2017), ours average 0.3 eV too wide for 32 semiconductors (at worst 1.0), and too narrow for five wide-gap oxides (0.5), seven wide-gap halides (1.0), and copper(I) oxide and halides (0.9). Quantum ESPRESSO's atomic code gives that change in the potential, and VASP the levels. Our own scripts trim the change, add it to the PAW data, choose the shells and radii, and find the band edges.", "caveats": ["Its base functional and its rule for d shells were kept here partly because the alternatives overshot measured gaps further, and this crystal may have been among those compared."]}, "caution": "Some of these results are doubtful; see the notes after them.", "structure": {"cell": {"a": 7.716, "b": 8.872, "c": 13.251, "alpha": 73.02, "beta": 88.76, "gamma": 85.9}, "sites": [["Tl", "2i", 0.0035, 0.278, 0.3834], ["Tl", "2i", 0.2494, 0.5902, 0.9169], ["Tl", "2i", 0.2819, 0.0278, 0.9316], ["Tl", "2i", 0.4347, 0.2391, 0.522], ["Ta", "2i", 0.1644, 0.8887, 0.3105], ["Ta", "2i", 0.3824, 0.631, 0.198], ["S", "2i", 0.0295, 0.3208, 0.616], ["S", "2i", 0.0966, 0.9337, 0.7484], ["S", "2i", 0.1028, 0.5589, 0.1532], ["S", "2i", 0.1081, 0.8003, 0.1318], ["S", "2i", 0.1322, 0.1381, 0.1693], ["S", "2i", 0.2296, 0.9593, 0.4571], ["S", "2i", 0.2307, 0.5989, 0.3903], ["S", "2i", 0.3826, 0.5156, 0.685], ["S", "2i", 0.4583, 0.3467, 0.257], ["S", "2i", 0.4666, 0.8675, 0.2465], ["S", "2i", 0.4813, 0.2994, 0.9636]], "relaxed_in": "r²SCAN+rVV10", "starting_structure": "a measured one from the Crystallography Open Database"}, "values": {"band_gap_in_PBEsol-1/2_in_eV": 1.57, "excess_of_the_least_direct_gap_over_the_band_gap_in_PBEsol-1/2_in_eV": 0.07}, "notes_on_the_results": {"notes": ["Band gap in PBEsol-1/2, by VASP, on the structure that r²SCAN+rVV10 gave: 1.57 eV, indirect, from Γ to a point near k = (−0.21, 0.46, 0.53). The least direct gap is 1.65 eV, at a point near k = (−0.18, 0.21, 0.14). Here k is in the reciprocal axes of the conventional cell.", "In plain PBEsol, the valence top's projection on the atoms' orbitals is 76% S p and 17% Tl s. A quarter of an electron was taken from S 3p, since its atoms are bonded to corrected atoms and share the hole with them.", "The radius was scanned on a coarser k-mesh, where plain PBEsol gives a gap of 1.34 eV. With S 3p's potential cut off at 1.34, 1.57 and 1.83 Å, the gap is 1.53, 1.58 and 1.57 eV, so 1.65 Å was taken, at the peak of a curve through those.", "With the correction, Tl 6s holds 22% of the top on that mesh, short of the quarter from which a shell is corrected. Correcting it too would give 1.73 eV there, in place of 1.59. That threshold is only a convention, and a like crystal may fall on its other side.", "With the correction, the projection is 70% S p and 24% Tl s at the valence top, and 52% Ta d and 34% S p at the conduction bottom.", "Band gap in r²SCAN+rVV10 itself, by our DFT code in the ground state: 1.59 eV, indirect, from a point near k = (−0.16, 0.21, 0.04) to the zone-boundary point k = (0, 0, 0.5)."]}, "run_times": {"this_calculation": ["VASP, PBEsol-1/2 ground state and band-edge search, with the coarser runs that choose the correction (34 atoms, 18 k-points): 2.3 h on 16 vCPUs (AMD EPYC)."]}}